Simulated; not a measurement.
{"material": "amorphous Si₀.₆Ge₀.₄O₂ on GaN", "family": "amorphous insulators on GaN and silicon carbide", "design": {"channel": "GaN", "host": "Si", "guest": "Ge", "share": 0.4, "nitrogen": 0}, "what": "band alignment of amorphous Si₀.₆Ge₀.₄O₂ on GaN(0001)", "method": "The line-up is the mean of 10 stacks in r²SCAN, and the insulator's edges are the median of 6 vibrating cells in dielectric-dependent PBE0. All were quenched with the learned potential PET-MAD. The channel's edges are HSE06's, with spin–orbit coupling. The code is our DFT code, but for the channel's lattice and spin–orbit shift and the permittivity, which are VASP's. The interfaces are abrupt, with no interlayer. A stack has a gap if r²SCAN gives it over 0.3 eV at its one k-point. The others are averaged in, and the barriers are unsound if they are the majority. The optical permittivity is from r²SCAN in VASP.", "check_against_measurements": {"summary": "Barriers for holes were compared with 18 photoemission values from three groups, mostly of simple oxides on GaN. A change of insulator within one group's values was 0.63 eV off, against 1.03 eV for predicting no change, but among the metal oxides alone it was hardly better than predicting no change. Barriers for electrons failed the same check (1.6 eV off, no better than no change), and oxynitrides, the interface's own dipole and the other properties are unchecked.", "properties": {"barrier for holes": {"bar": "missed, with an error in a change of 0.63 eV, where 0.5 was allowed and predicting no change gives 1.03", "least_change_taken_as_resolved": "0.65 eV"}}, "failed": {"barrier for electrons": "an error in a change of 1.63 eV, against a bar of 0.50 and 1.60 for predicting no change"}}, "known_limit": "Against 12 measured cases on GaN and SiC, ten of this method's conduction edges were within about 0.8 eV, as often high as low. MgO's was about 3 eV too low, and that of an oxide of Al and Ti 1.5 eV too high. So a change in the barrier for electrons between insulators was no better than predicting none.", "caveats": ["By our own rule, a cell is partly crystallised if its cations' strongest Bragg peak is over half a perfect crystal's. Glassy ones have 0.15 to 0.4 of it, and some lie between.", "The hybrid's gaps of these glasses can miss those of real films by about 2 eV either way. Silica's is 9.9 eV against a measured 8.9 (Afanas'ev and Stesmans, 2000), and MgO's barriers on GaN are 2.3 eV for holes and 0.1 for electrons, against a measured 1.2 and 2.8 (Supardan and colleagues, 2019)."], "against_photoemission": "This very pair wasn't compared. In the check's SiO₂ on GaN, the barrier for holes is within 0.1 eV of the median of 2 series of measurements (whose values span 1.2 eV). This design may miss by another amount.", "percent_of_stacks_with_a_gap": 90.0, "channel_gap_ev": 3.154, "values": {"electron_barrier_ev": 2.502, "hole_barrier_ev": 2.886, "insulator_gap_ev": 8.542, "density_g_cm3": 2.782, "optical_permittivity": 2.26}, "standard_errors_of_sampling": {"electron_barrier_ev": 0.262, "hole_barrier_ev": 0.207, "insulator_gap_ev": 0.174, "density_g_cm3": 0.045, "optical_permittivity": 0.024}, "partly_crystallised_but_counted_with_the_rest": {"stacks": "0 of 10", "cells_of_the_glass": "0 of 6"}, "definitions": "The barrier for holes is the channel's valence edge less the insulator's, and that for electrons is the insulator's conduction edge less the channel's. By our own rule, the glass's valence edge passes over one filled level for every 20 anions, which in oxides usually puts it 0.2 to 0.7 eV under the highest, and with nitrogen can put it further. Its conduction edge passes over up to as many empty levels that are spread over fewer than ten atoms.", "run_times": ["r²SCAN and HSE06 on the channel's crystal in our DFT code (4 atoms): 11 s on 16 vCPUs (Intel Xeon).", "melt, quench and vibrations of the glass with PET-MAD, 6 runs (114 atoms): 1,279 to 2,424 s each on 4 vCPUs (AMD EPYC, Intel Xeon).", "r²SCAN relaxation of the glass in our DFT code, 6 runs (114 atoms): 92 to 279 s each on 16 vCPUs (AMD EPYC, Intel Xeon).", "levels of the glass in our DFT code, once with HSE06 and twice with dielectric-dependent PBE0, 6 runs (114 atoms): 265 to 495 s each on 16 vCPUs (AMD EPYC, Intel Xeon).", "melt and quench of the insulator on the channel with PET-MAD, 10 runs (297 atoms): 797 to 2,267 s each on 16 vCPUs (AMD EPYC, Intel Xeon).", "r²SCAN relaxation of the stack in our DFT code, 10 runs (387 atoms): 276 to 1,215 s each on 16 vCPUs (AMD EPYC, Intel Xeon)."]}